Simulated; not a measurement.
{"formula": "GeO2", "space_group": "P3_121", "property": "electronic permittivity and Born charges", "method": {"name": "HSE06 perturbation theory, with the ions held, on the structure from r²SCAN", "program": "dft", "known_error": "In our tests of HSE06 on 19 crystals without moments, the electronic permittivity was typically 2% from the measured one, and at worst 35% too low."}, "notes": ["The indices and the reflectance, at normal incidence, hold well below the gap and above the vibrations, and the polarisability is by Clausius and Mossotti's relation. A single permittivity is a mean over directions, and the single index and the reflectance follow from the mean electronic permittivity. The principal indices are listed lowest first, and the birefringence is their spread.", "Tensors have x along a and y in the plane of a and b, and a Born tensor is that of the atom at its site's listed position, with a row for each direction of the field.", "The structure's stability wasn't tested in HSE06.", "The remaining notes are on the crystal's structure and ground state.", "A real form can lie above another if it is made at high pressure or temperature. DFT can also misrank two forms, as r²SCAN puts rutile above anatase, and hcp Co above bcc.", "The gap in r²SCAN is typically 20 to 30% too narrow, by our tests."], "structure": {"cell": {"a": 4.988, "c": 5.675}, "sites": [["Ge", "3a", 0.451, 0, "1/3"], ["O", "6c", 0.093, 0.6968, 0.4232]], "relaxed_in": "r²SCAN", "starting_structure": "a measured one from the Crystallography Open Database"}, "values": {"electronic_permittivity": 2.83, "refractive_index": 1.68, "principal_refractive_indices": [1.674, 1.674, 1.701], "birefringence": 0.027, "reflectance_below_the_gap": 0.065, "electronic_polarisability_Å3_per_formula_unit": 3.69, "electronic_permittivity_tensor": [[2.8, 0, 0], [0, 2.8, 0], [0, 0, 2.89]], "born_charges_e": [{"site": "Ge", "mean": 3.46, "tensor": [[3.09, 0, 0], [0, 3.7, 0.64], [0, -0.49, 3.6]]}, {"site": "O", "mean": -1.73, "tensor": [[-1.33, -0.51, 0.32], [-0.43, -2.07, 0.7], [0.19, 0.75, -1.8]]}]}, "measured": ["The measured refractive index is 1.695, for visible light polarised in the basal plane, by polarising microscopy, on a single crystal (Finch and Clark, American Mineralogist, 1968).", "An index that is measured with visible or near-infrared light lies above its long-wavelength limit, and the more so the nearer the light is to the gap.", "Measured on GeO2 (P42/mnm): electronic permittivity 4.1 (in the basal plane).", "Measured on GeO2 (P42/mnm): electronic permittivity 4.4 (along c).", "Measured: refractive index 1.735 (quartz).", "Measured: refractive index 1.708 (crystalline, 4-coordinated Ge, at 589 nm, mean over crystal directions if anisotropic).", "Measured: size of the birefringence 0.04 (hexagonal)."], "ground_state": {"method": "r²SCAN", "program": "dft", "energy_above_hull_meV_per_atom": 58, "magnetic_order": "none"}, "notes_on_the_results": {"notes": ["The remaining notes are on the crystal's structure and ground state.", "The crystal lies 58 meV per atom above another structure of this formula, one from the Materials Project in space group P4_2/mnm."]}, "run_times": {"this_property": ["HSE06 single point (9 atoms, 18 k-points): 6 s on 16 vCPUs (AMD EPYC).", "HSE06 DFPT permittivity and Born charges with their ground state (9 atoms, 18 k-points, 32-point k-mesh for the field's response in a reduced basis, 3×3×3 k-mesh for the exact exchange in that response): 4.5 min on 16 vCPUs (AMD EPYC).", "Together these used 73 vCPU-minutes."]}}